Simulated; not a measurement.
{"formula": "LuAgPb", "space_group": "P-62m", "property": "surface energy and work function", "of": {"face": "(1 1 -2 1)", "terminations": ["AgPb, with Lu at 0.41 Å beneath it as cut", "2 Pb, with 2 Lu at 0.20 Å beneath it as cut"]}, "method": {"name": "r²SCAN on a slab", "program": "dft", "known_error": "In our r²SCAN tests, work functions were 0.2 eV too low on average and up to 0.7 (37 faces of 16 crystals), and five elements' mean surface energies within 21% of measurement; compounds' are untested."}, "notes": ["The surface stress is rough: in our test on one face of a metal, it went from 0.8 to 1.9 N/m with the mesh and the thickness.", "The cut breaks 12.1 Lu–Ag (3.28 to 3.56 Å), 9.4 Lu–Pb (3.14 to 3.18 Å), 6.7 Ag–Pb (2.84 to 2.89 Å), 5.4 Lu–Lu (3.81 Å) and 2.7 Ag–Ag (3.16 Å) bonds per nm², for the two new faces together.", "The slab's two sides differ, so its energy and stress are their means, and any pair of numbers is in the order of the terminations.", "The slab is bare and stoichiometric. A learned potential (PET-OMat) chose its cut and starting positions, from which r²SCAN relaxed it, with its middle held. A reconstruction may have been missed, and no other thickness was tried.", "The values leave out spin–orbit coupling.", "The remaining notes are on the crystal's structure and ground state.", "A real form can lie above another if it is made at high pressure or temperature. DFT can also misrank two forms, as r²SCAN puts rutile above anatase, and hcp Co above bcc."], "caution": "The crystal's structure or ground state is in some doubt; see the notes after the results.", "values": {"mean_surface_energy_J_per_m2": 0.95, "work_function_eV": [4.01, 4.14], "mean_tensile_surface_stress_averaged_over_directions_N_per_m": 0.9, "outer_atoms_move_out_from_slab_middle_A": [{"Ag": -0.36, "Pb": 0.14}, {"Pb": 0.26}]}, "structure": {"cell": {"a": 7.399, "c": 4.48}, "sites": [["Lu", "3f", 0.43, 0, 0], ["Ag", "3g", 0.7536, 0, 0.5], ["Pb", "1a", 0, 0, 0], ["Pb", "2d", "1/3", "2/3", 0.5]], "relaxed_in": "r²SCAN", "starting_structure": "a calculated one from the Materials Project", "slab": {"atoms": 36, "thickness_A": 11.4, "surface_cell": {"a": 8.65, "b": 8.65, "gamma": 95.6}}}, "ground_state": {"method": "r²SCAN", "program": "dft", "energy_above_hull_meV_per_atom": 20, "magnetic_order": "none"}, "notes_on_the_results": {"notes": ["Another cut of this face gives 1.02 J/m², as the mean of its two sides.", "The remaining notes are on the crystal's structure and ground state.", "The crystal lies 20 meV per atom above another structure of this formula, one built by analogy with a form of HoAgPb, in space group P6_3mc."]}, "run_times": {"this_property": ["The learned potential PET-OMat, first guess at the structure, which DFT may not use (9 atoms): 7 s on 4 vCPUs (AMD EPYC).", "The learned potential PET-OMat, screening and relaxations of candidate slabs, 4 runs (at most 112 atoms): from 21 s (1 face) to 7.2 min (11 faces) on 16 vCPUs, summing to 12 min.", "r²SCAN relaxation in a fixed cell, 6 runs (cell with vacuum): from 49 s (18 atoms, 45 k-points, 5 steps) to 19 min (72 atoms, 15 k-points, 8 steps) on 16 vCPUs (Intel Xeon), summing to 29 min.", "r²SCAN single point, 8 runs: from 43 s (27 atoms, 64 k-points, cell with vacuum) to 14 min (72 atoms, 28 k-points, cell with vacuum) on 16 vCPUs (Intel Xeon), summing to 30 min.", "r²SCAN single point, 3 runs (9 atoms): from 53 s (960 k-points) to 4.2 min (1,127 k-points) on 4 vCPUs (Intel Xeon), summing to 9.1 min.", "Together these used 19 vCPU-hours.", "These runs were for 6 cuts of its faces together."]}}